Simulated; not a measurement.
{"formula": "GaSe", "space_group": "P6_3/mmc", "property": "point defect", "of": {"defect": "Sb on Se's site"}, "method": {"name": "HSE06 supercell at one k-point, with the atoms held where r²SCAN+rVV10 left them after a search in PBEsol, and corrected for its size", "program": "VASP 6.6.1, with our DFT code for the band gap and the permittivities, and pydefect 0.10.1 for the correction", "known_error": "Only two deep acceptors' levels were checked, which were 0.06 and 0.13 eV deeper than measured."}, "notes": ["Charges from +1 to −1 were calculated, in a supercell of 56 atoms whose images lie 9.9 Å apart. There, at one mean-value k-point, away from Γ, VASP relaxed seven defect structures with PBEsol, and then, with r²SCAN+rVV10, the best at each charge that the defect held. A relaxation stops, often at its first step in the second functional, once it is predicted to gain under 4 meV more in the first or 8 meV in the second, and that gain is counted. One that runs out of steps may have up to 50 meV left. The size correction (after Kumagai and Oba) uses a static permittivity of 6.0 to 10.3 by axis.", "Only the nearest neighbours are listed, so longer bonds may be left out.", "The remaining notes are on the crystal's structure and ground state.", "The gap in r²SCAN+rVV10 is typically 20 to 30% too narrow, by our tests."], "values": {"host_band_gap_eV": 1.88, "stable_charges": [0, -1], "transition_levels": [{"charges": "0/-1", "above_valence_band_eV": 0.3, "below_conduction_band_eV": 1.59}]}, "structure": {"cell": {"a": 3.754, "c": 16.115}, "sites": [["Ga", "4f", "1/3", "2/3", 0.1745], ["Se", "4f", "1/3", "2/3", 0.6027]], "relaxed_in": "r²SCAN+rVV10", "starting_structure": "a measured one from the Crystallography Open Database"}, "ground_state": {"method": "r²SCAN+rVV10", "program": "our DFT code", "energy_above_hull_meV_per_atom": 0, "magnetic_order": "none"}, "notes_on_the_results": {"notes": ["VASP then ran HSE06 on two of the defect's structures and on the perfect cell, with the atoms held. Those are the states that were stable in r²SCAN or might become so, and the hybrid hasn't tested any other charge. The valence-band top is the perfect cell's highest level, moved by r²SCAN's step from its k-point to the true top, and the gap of 1.9 eV is HSE06's by our DFT code.", "As the Fermi level rises through the gap, the defect's charge goes from 0 to −1. (0/−1) lies 0.30 eV above the valence-band top and 1.59 eV below the conduction-band bottom. No positive state was found to be stable in the gap.", "Counting from the valence-band top, the study from r²SCAN+rVV10's energies, in the same gap, has (0/−1) at 0.25 eV.", "At a charge of −1, it has 3 Ga at 2.58 Å, where Se had 3 Ga at 2.46 Å, and lies 0.3 Å off the site. At a charge of 0, with one unpaired electron and 42% of the atoms' spin on one Sb, it has 3 Ga at 2.58 Å, where Se had 3 Ga at 2.46 Å."]}, "run_times": {"this_property": ["Our DFT code, r²SCAN single point, 2 runs (8 atoms): 7 s (72 k-points) and 7 s (300 k-points) on 4 vCPUs (AMD EPYC).", "Our DFT code, r²SCAN single point with band energies, 3 runs (8 atoms): from 6 s (72 k-points, bands at 8 k-points) to 11 s (72 k-points, bands at 56 k-points) on 4 vCPUs (AMD EPYC), summing to 23 s.", "Our DFT code, HSE06 single point with band energies (8 atoms, 98 k-points, bands at 3 k-points): 51 s on 16 vCPUs (AMD EPYC).", "Our DFT code, r²SCAN DFPT Γ-point phonons, permittivity and Born charges with their ground state (8 atoms, 128 k-points, 432-point k-mesh for the density and further k-points of its own for the field's response): 32 s on 16 vCPUs (AMD EPYC).", "pydefect, finite-size charge corrections, 7 runs: 2 to 3 s each on 4 vCPUs (AMD EPYC), summing to 19 s.", "Its runs, timed or not, include those on the perfect crystal, and the semilocal search for the defect's structures."]}}